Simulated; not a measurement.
{"formula": "Ta2CS2", "space_group": "P-3m1", "property": "one free layer's structure and bands, and the energy to peel it off the crystal", "method": {"name": "r²SCAN+rVV10", "program": "dft", "known_error": "In our tests its exfoliation energies lay within the wide scatter of measurements for three crystals and 35% under the one measurement for a fourth, and of gapless layers only graphene has been compared, whose work function it put 0.3 eV too low."}, "notes": ["The layer's values leave out spin–orbit coupling.", "The shortest contact between the crystal's layers is S–S.", "The layer was relaxed with about 14 Å of vacuum between its images, keeping its symmetry, and wasn't tested for distortions or unstable vibrations. Its cell is converged to about 0.3% by its stress, with any steps made between relaxations in fixed cells.", "The space group and the ground state are the bulk crystal's, as are the sizes of the errors in the later notes, though their warnings about the method hold for the layer too."], "structure": {"free_layer": {"layer_group_in_its_standard_setting": "p-3m1", "cell": {"a": 3.275, "b": 3.275, "gamma": 120.0}, "columns": ["element", "x", "y", "height_Å"], "atoms": [["Ta", 0.3333, 0.6667, -1.178], ["Ta", 0.6667, 0.3333, 1.178], ["C", 0.0, 0.0, 0.0], ["S", 0.6667, 0.3333, -2.788], ["S", 0.3333, 0.6667, 2.788]], "relaxed_in": "r²SCAN+rVV10"}, "bulk_crystal": {"cell": {"a": 3.275, "c": 8.623}, "sites": [["Ta", "2d", "1/3", "2/3", 0.1369], ["C", "1a", 0, 0, 0], ["S", "2d", "1/3", "2/3", 0.6769]], "relaxed_in": "r²SCAN+rVV10", "starting_structure": "a calculated one from the Materials Project"}}, "values": {"exfoliation_energy_meV_per_Å2": 24.9, "exfoliation_energy_meV_per_atom": 46, "layer_band_gap_eV": 0.0, "layer_states_at_fermi_level_per_eV_per_atom": 0.26, "layer_work_function_eV": 5.57, "layer_magnetic_order": "none", "layer_thickness_between_outermost_nuclei_Å": 5.58, "layer_strain_when_freed_percent": 0.0, "layer_spacing_in_the_crystal_Å": 8.62, "shortest_contact_between_layers_Å": 3.59}, "ground_state": {"method": "r²SCAN+rVV10", "program": "dft", "energy_above_hull_meV_per_atom": 14, "magnetic_order": "none"}, "notes_on_the_results": {"notes": ["The remaining notes are on the crystal's structure and ground state.", "The crystal lies 14 meV per atom above another structure of this formula, one from our own calculations in space group P3m1."]}, "run_times": {"this_property": ["r²SCAN+rVV10 single point, 7 runs (5 atoms): from 5 s (289 k-points, cell with vacuum) to 27 s (2,312 k-points) on 4 vCPUs, summing to 79 s.", "r²SCAN+rVV10 single point (5 atoms, 2,312 k-points): 20 s on 16 vCPUs (AMD EPYC).", "r²SCAN+rVV10 relaxation in a fixed cell, 2 runs (5 atoms, 289 k-points, cell with vacuum, 4 steps): 6 to 15 s each on 16 vCPUs (AMD EPYC).", "r²SCAN+rVV10 single point with band energies (5 atoms, 289 k-points, bands at 172 k-points, cell with vacuum): 11 s on 16 vCPUs (AMD EPYC).", "Together these used 19 vCPU-minutes."]}}